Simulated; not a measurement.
{"formula": "FeCrF6", "space_group": "R-3", "property": "refractive index and optical absorption", "method": {"name": "r²SCAN+U by independent particles, moved to HSE06's gap, without excitons, local fields, phonons or spin–orbit coupling", "program": "dft", "known_error": "We have no test on magnets, and in our tests on 54 other crystals with direct gaps over 1.2 eV, it missed the refractive index measured below the gap by 3% on average."}, "notes": ["In a magnet one shift for all transitions is crude, and those within an ion's own shell, which colour many such crystals, are missing.", "The onsets share the error of HSE06's gap. In our tests on 44 magnetic insulators of 3d metals, HSE06 missed the measured gap, mostly an edge of absorption, by 0.7 eV on average, and was usually too wide.", "Coordinates of k are in the reciprocal axes of the conventional cell.", "The remaining notes are on the crystal's structure and ground state.", "In our tests on five chlorides and bromides, the gap in r²SCAN with a U was up to 1.5 eV too narrow. We have tested no fluoride, whose gap may be several eV too narrow.", "r²SCAN+U can choose the wrong magnetic order, or give one to a crystal that really has none."], "values": {"refractive_index_at_long_wavelengths": 1.61, "electronic_permittivity": 2.61, "refractive_index_at_589_nm": 1.65, "refractive_index_at_589_nm_by_polarisation": {"across c": 1.64, "along c": 1.66}, "birefringence_at_long_wavelengths": 0.015, "birefringence_at_589_nm": 0.019, "abbe_number": 25, "onset_of_direct_absorption_at_1_per_μm_eV": 3.95, "onset_above_band_gap_eV": 0.07, "onset_of_direct_absorption_at_10_per_μm_eV": 4.05, "direct_absorption_at_589_nm_per_μm": 0, "efficiency_of_an_ideal_solar_cell_0.5_μm_thick_by_direct_absorption_percent": 0.1}, "structure": {"cell": {"a": 5, "c": 13.369}, "sites": [["Fe", "3a", 0, 0, 0], ["Cr", "3b", 0, 0, 0.5], ["F", "18f", 0.0035, 0.3796, 0.2494]], "relaxed_in": "r²SCAN+U (U = 2.5 eV on Fe and 1 eV on Cr)", "starting_structure": "a calculated one from the Alexandria database"}, "ground_state": {"method": "r²SCAN+U", "program": "dft", "energy_above_hull_meV_per_atom": 3, "magnetic_order": "ferrimagnetic"}, "notes_on_the_results": {"notes": ["Every transition is moved up by 1.45 eV, which makes the least direct gap 3.90 eV, as in HSE06. That is also its band gap, to within 0.02 eV.", "The transition across r²SCAN+U's least direct gap, at the zone-boundary point k = (0, 0.5, 1), is forbidden or nearly so: its Kane energy 2|p|²/m is under 0.01 eV. No transition at that point up to 3.0 eV higher has a mean Kane energy of 1 eV.", "The polarisations' onsets lie close together: their spread, from where one reaches 1 per μm to where all do, is 0.02 eV.", "Up to 11 eV, the mean ε₂, smoothed, has peaks of 2.1 at 4.2 eV, 0.86 at 5.1 eV, 2.0 at 6.5 eV and 3.6 at 9.3 eV."]}, "run_times": {"this_property": ["HSE06 single point with band energies (8 atoms, 81 k-points, bands at 5 k-points, spin-polarised): 40 s on 16 vCPUs (Intel Xeon).", "r²SCAN+U single point with independent-particle optics, 2 runs (8 atoms, 432 k-points, spin-polarised): 47 s (1 k-point for the optics, 22 empty bands) and 6.0 min (33 empty bands) on 4 vCPUs (AMD EPYC).", "Together these used 38 vCPU-minutes."]}}